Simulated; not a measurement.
{"formula": "(NH4)2ReCl6", "space_group": "Fm-3m", "property": "a calculation that gave no result", "of": {"calculation": "magnetocrystalline anisotropy", "settings": {"functional": "r2SCAN", "self-consistent": false}}, "method": {"name": "magnetocrystalline anisotropy, for the crystal as relaxed in r²SCAN+rVV10", "program": "dft"}, "notes": ["The remaining notes are on the crystal's structure and ground state.", "Without a U, the gap in r²SCAN+rVV10 of a compound with moments on an open d shell can be several times too narrow.", "The magnetic orders were compared without spin–orbit coupling, which is strong on Re, and can change which is lowest.", "r²SCAN+rVV10 can choose the wrong magnetic order, or give one to a crystal that really has none."], "structure": {"cell": {"a": 9.774}, "sites": [["N", "8c", 0.25, 0.25, 0.25], ["H", "32f", 0.3106, 0.3106, 0.3106], ["Re", "4a", 0, 0, 0], ["Cl", "24e", 0.2416, 0, 0]], "relaxed_in": "r²SCAN+rVV10", "starting_structure": "a calculated one from the Materials Project"}, "ground_state": {"method": "r²SCAN+rVV10", "program": "dft", "energy_above_hull_meV_per_atom": 0, "magnetic_order": "antiferromagnetic"}, "notes_on_the_results": {"notes": ["The anisotropy is not settled, since the spins' response to spin–orbit coupling could not be solved in second variation. Self-consistent runs, which don't need that response, weren't made."]}, "run_times": {"this_calculation": ["r²SCAN single point with force-theorem magnetic anisotropy, stopped by an error (34 atoms, 32 k-points, spin-polarised): 34 s on 16 vCPUs (AMD EPYC).", "r²SCAN single point (34 atoms, 32 k-points, spin-polarised): 28 s on 4 vCPUs (AMD EPYC).", "pymatgen, Ewald sums of magnetic dipoles: 1 s on 4 vCPUs (AMD EPYC).", "Together these used 11 vCPU-minutes."]}}